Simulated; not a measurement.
{"formula": "Ca2ThSi8O20", "space_group": "I422", "property": "large polarons", "method": {"name": "r²SCAN, by Fröhlich's model and Feynman's solution of it, from the band masses, the Born charges and the vibrations at Γ", "program": "dft", "known_error": "In our tests on six simple semiconductors and halides, the electrons' coupling lay within 20% of the value that follows from measurements in five (listed by Devreese, arXiv:cond-mat/0004497) and was half of it in CuCl (whose measured phonon we took from memory), and holes, edges of d or f bands and compounds of Pb, Bi or Po weren't tested."}, "notes": ["Spin–orbit coupling is left out. Where an edge is made of the levels of Th, other than s levels, it can change that carrier's mass severalfold, and the other values change with the mass.", "Masses are in electron masses, at the polar phonons' energy from each band edge, and α is the Fröhlich coupling. The model leaves out short-range forces, which can trap a carrier whatever its α.", "Here k is in the reciprocal vectors of the cell that is given.", "The remaining notes are on the crystal's structure and ground state.", "The gap in r²SCAN is typically 20 to 30% too narrow, by our tests."], "structure": {"cell": {"a": 7.478, "c": 15.041}, "sites": [["Ca", "4c", 0, 0.5, 0], ["Th", "2a", 0, 0, 0], ["Si", "16k", 0.1674, 0.2479, 0.6474], ["O", "8j", 0.2037, 0.7037, 0.25], ["O", "16k", 0.0485, 0.2463, 0.3733], ["O", "16k", 0.106, 0.2569, 0.9193]], "relaxed_in": "r²SCAN", "starting_structure": "a measured one from the Crystallography Open Database"}, "values": {"electron_frohlich_coupling": 2.58, "electron_polaron_binding_meV": 185, "electron_polaron_mass_m_e": 0.93, "hole_frohlich_coupling": null, "hole_polaron_binding_meV": null, "hole_polaron_mass_m_e": null, "mean_longitudinal_polar_phonon_meV": 69}, "ground_state": {"method": "r²SCAN", "program": "dft", "energy_above_hull_meV_per_atom": 0, "magnetic_order": "none"}, "notes_on_the_results": {"notes": ["ε∞ is 2.63 and ε₀ is 6.77, and 1/ε∞ − 1/ε₀, as a mean over directions, is 0.233. The longitudinal polar modes that screen most lie between 25 and 155 meV. One mean stands for them only roughly.", "Electrons, at Γ: the conductivity mass is 0.55, and α uses ⟨√m⟩² = 0.55. Summed over the polar modes, α is 2.58, and with a mean phonon of 69 meV the length √(ħ/2mω) is 10.1 Å. The polaron is bound by 185 meV, and its mass is 0.93.", "Holes, at Γ: the conductivity mass is 4.5, and α uses ⟨√m⟩² = 6.1. Summed over the polar modes, α is 8.71, and with a mean phonon of 69 meV the length √(ħ/2mω) is 3.0 Å. The polaron is bound by 753 meV, and its mass is 280. With the band's anisotropy, the coupling adds to the polaron's mass, to first order, as α = 9.91 would in a round band. By direction and band, the masses run from about 3.2 to 13 or more, so one mass stands for them only roughly. The polaron's binding and mass are unsure, since so strongly coupled a carrier may well trap itself and hop, which a large polaron's model doesn't describe. Many carriers would lie further from the edge than the band was followed, so the conductivity mass and the polaron's mass are rough. None of these numbers for the holes counts as a value, since in r²SCAN another valley at a point near k = (0.07, 0.07, 1), or a flat stretch of the band, lies within 0.05 eV of their edge, and the model leaves that out.", "Each band within 0.12 eV of an edge is calculated out to 0.4 Å⁻¹ from it, and interpolated smoothly between the calculated directions. The conductivity mass is from the carriers' mean squared speed in those bands, by Boltzmann's weights. Their kT is set to two fifths of the phonons' energy, so that a parabolic band's current would be carried at that energy.", "For the coupling and the range of masses, a band is taken as a parabola in each direction, which understates α and the polaron's mass where it flattens further out. Where it doesn't reach the phonons' energy, the parabola is fitted where it comes nearest to that, and is rough. In the coupling, a split-off band counts by its Boltzmann factor at 300 K, or is left out if it's over 0.04 eV away and flat in some direction. A polaron's mass is the conductivity mass times the factor that Feynman's whole solution gives for the ellipsoid that best fits its band."]}, "run_times": {"this_property": ["r²SCAN DFPT Γ-point phonons, permittivity and Born charges with their ground state (31 atoms, 3×3×3 k-mesh, further k-points of its own for the field's response): 73 s on 16 vCPUs (AMD EPYC).", "r²SCAN single point with band energies, 3 runs (31 atoms, 3×3×3 k-mesh): from 15 s (bands at 19 k-points) to 25 s (bands at 49 k-points) on 16 vCPUs (AMD EPYC), summing to 59 s.", "Together these used 35 vCPU-minutes."]}}